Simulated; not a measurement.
{"reaction": "[Ir(NH₃)₂(H₂O)₄]³⁺ + NH₃ ⇌ [Ir(NH₃)₃(H₂O)₃]³⁺ + H₂O", "what": "Binding of NH₃, to give Ir(III) with 3 × ammonia, at a net charge of +3", "ligand": {"name": "ammonia", "as_a_neutral_molecule": "NH₃", "SMILES_without_its_movable_protons,_and_with_its_donors_numbered": "[NH3:1]"}, "about": "An equilibrium in water at 25 °C and infinite dilution, of the sort that decides what wet etches, cleans and polishes dissolve and keep in solution. A complex here has one central atom, and is given in its lowest form found, with whatever number of bound waters that has. Ions and ligands are crossed to fill series, so many of these species would really precipitate, polymerise or react further, or form too slowly to be seen, and none of that is considered.", "series": ["Binding of NH₃, to give M(III) with 3 × ammonia, at a net charge of +3", "Binding of L, with a charge of 0, to give Ir(III) with 3 × L, at a net charge of +3", "Binding of NH₃, to give Ir(III) with n × ammonia, at a net charge of +3"], "method": {"solvent": "There are two models of the water, both inside a continuum. The fuller one gives each solute 12 explicit outer waters, beyond any that are bound to its centre. The other has no outer waters. The continuum has no hydrogen bonds, and hydrates small or highly charged ions too weakly, so without outer waters a reaction that neutralises charge is often too favourable by many powers of ten.", "structures": "The learned potential OrbMol-v2, with a cheap continuum and corrections from DFT, searched the number of bound waters, the donors, the protons' places, the shape and the conformation. The lowest forms were then relaxed in B3LYP-D4 by PySCF, in C-PCM water with SMD's radii, with def2-SVP on H to F, def2-TZVP on heavier atoms (less the main groups' f functions), and diffuse functions on N, chalcogens and halogens. They were ranked by their free energy in ωB97M-V, the main method, less 8 kJ/mol for each bound water, which is our estimate of its gain from outer waters. The lowest was given outer waters, as were any close second and any likely form with one or two more bound waters, which may last only among outer ones. The lowest of those was then taken, by that method and the potential's vibrations, or by DFT's own where those were in doubt. It's used in every method. The model with no outer waters uses the form from which that cluster was begun, which needn't be its own lowest. Except under its clusters, a species is described below as it is with no outer waters.", "outer_waters": "The learned potential searched about 250 arrangements of the outer waters on that form, and B3LYP-D4 relaxed the whole of the likeliest cluster in which the solute keeps its protons and ligands. Its vibrations are from one-sided differences of DFT's forces, less the potential's estimate of their anharmonic error. A solute X has the chemical potential of X(H₂O)₁₂, less that of (H₂O)₁₂ at a twelfth of the liquid's concentration. One minimum so stands for the liquid's many arrangements. Bound waters may come off as it relaxes, which leaves more than 12 outer ones, and those further ones are subtracted at water's own chemical potential. The solute's conformation isn't searched again among the waters, so it may keep an inner hydrogen bond that they would really open. A free ligand, or an ion with only water's ligands, usually has the mean of two or three independent searches. Any CCSD(T) value with outer waters is ωB97M-V's, plus what CCSD(T) changes in the reaction without them, in which each proton is for this counted as H₃O⁺ less H₂O. There is none if a species has another form among the waters.", "free_energies": "All methods share the terms for nuclear motion: a rigid rotor with B3LYP-D4's unscaled harmonic vibrations, from differences of its forces, with Grimme's free-rotor entropy for modes under about 100 cm⁻¹. Small imaginary wavenumbers, which waters' nearly free turns often give, count as real. The terms include the spin's multiplicity and the symmetry number, which for a complex and its clusters is that of its donors on the nearest ideal polyhedron, halved if it's chiral and its ligand isn't. A linear complex has the whole molecule's, if that is larger. Other forms, conformers and orbital degeneracy aren't counted. Solutes are at 1 mol/L, and water is the pure liquid.", "energies": "Final energies are single points by PySCF, in the def2-TZVPD basis with density fitting, in SMD's continuum of water at 25 °C, with SMD18's radii for Br and I and at least 2 Å for each metal. Elements past Kr have def2's scalar-relativistic core potentials, and there is no other relativity, no spin–orbit coupling and no counterpoise correction. The second continuum is C-PCM, with 1.2 times the van der Waals radii (1.32 Å for H, and at least 2.4 Å for metals) and no surface tensions. The values in a vacuum are on the same structures. There most ions with two or more negative charges don't bind their last electrons, which only the basis holds in. CCSD(T) is a composite estimate of its basis limit in a vacuum, with ωB97M-V's solvation energy added: Hartree–Fock in quadruple zeta, MP2's correlation extrapolated from triple and quadruple zeta (both by PySCF), and Psi4's DLPNO-CCSD(T) less its local MP2 in triple zeta, with its normal cut-offs, but for a tight one on pairs and looser ones on triples. The bases are jun-cc-pV(n+d)Z for H, B to F and Al to Cl, cc-pwCVnZ for the d block, and aug-cc-pwCVnZ less its highest diffuse shell for the heavier p block, with core potentials from Cu on. The d block's outer cores and the heavier p block's d shells are correlated, and other cores are frozen. On 14 small reactions of ours, the local approximation was 0.014 eV (0.6% of their mean size) from canonical CCSD(T) on average, and at most 0.04 eV (3%), and bound every complex a little too weakly.", "water": "With outer waters, a water molecule's chemical potential is the step from (H₂O)₁₂ to (H₂O)₁₃, by the means of about 16 searches of each. Without them, it's that of one molecule in the continuum, at 55.34 mol/L.", "properties": "Charges, spins and Wiberg's bond orders are of ωB97M-V's orbitals in SMD, in intrinsic atomic orbitals that are built on the free atoms' Hartree–Fock orbitals. The frontier levels are that calculation's too, where the lowest empty one is often a diffuse state, and the dipole is about the centre of mass.", "tests": "Of 464 species that were searched again with twice the starts, 13 came out over 14 kJ/mol lower with outer waters, which is 2.5 powers of ten in a constant, and 13 as much higher. The largest fall was 25 kJ/mol. Of 925 searches of outer waters on ions that had several, 1 ended over 25 kJ/mol above their middle one, or the lower of two. Such a stray is left out, but wouldn't be noticed in a complex with a ligand, which nearly always has only one. In 189 reactions with no outer waters, ωB97M-V/def2-QZVPPD was 2.9 kJ/mol from the main method on average (4.2% of their free energies' mean size). In 189 reactions with no outer waters, ωB97M-V by Psi4 was 0.9 kJ/mol from the main method on average (1.3% of their free energies' mean size).", "runs": "The runs below include those on rival forms, whose warnings needn't apply to the forms that are used."}, "results": [{"model": "with 12 outer waters", "equation": "[Ir(NH₃)₂(H₂O)₄]³⁺ + NH₃ ⇌ [Ir(NH₃)₃(H₂O)₃]³⁺ + H₂O", "known_error": "Against 553 binding constants that were measured, or follow from measured constants, ωB97M-V's values with 12 outer waters were 2.5 powers of ten off on average (50% of their mean size), with a mean error of +1.8. The other methods' average misses were: PBE0-D3(BJ) 3.3, r²SCAN-D4 2.9, CCSD(T) 2.5 (on 131). Between like-charged cases that differ only in the ion or the ligand, the 2741 changes were off by 67% of their measured mean size, and 92% of the 1754 of a power of ten or more had the right sign. Within one oxidation state, the 2708 changes were off by 67% of their measured mean size, and 92% of the 1736 of a power of ten or more had the right sign. The check of ωB97M-V, whose marks were 2 powers of ten, 50% and 85%, was missed. For the 270 with a ligand that we class, like this one, as binding by one donor, the mean error was +0.3, with a standard deviation of 1.9. For the 23 with this ligand, the mean error was +1.3, with a standard deviation of 1.1. Too few have this case's charges or this ion to give an error for those.", "scatter": "Independent searches of one solute's outer waters scatter by about 6 kJ/mol, which here is a standard deviation of about 1.5 in the value.", "log₁₀ K of binding": {"ωB97M-V": 11.8, "PBE0-D3(BJ)": 11.8, "r²SCAN-D4": 10.4, "CCSD(T)": 12.7}, "agreement": "The 4 methods agree in sign, and span 2.3, or 19% of ωB97M-V's value. They share the structures and the model of the water, whose errors aren't in that spread."}, {"model": "with no outer waters", "equation": "[Ir(NH₃)₂(H₂O)₄]³⁺ + NH₃ ⇌ [Ir(NH₃)₃(H₂O)₃]³⁺ + H₂O", "known_error": "Against 553 binding constants that were measured, or follow from measured constants, ωB97M-V's values with no outer waters were 9.3 powers of ten off on average (185% of their mean size), with a mean error of +9.3. The other methods' average misses were: PBE0-D3(BJ) 10.0, r²SCAN-D4 10.1, LC-ωPBE-D3(BJ) 10.4, CCSD(T) 9.1 (on 188). Between like-charged cases that differ only in the ion or the ligand, the 2741 changes were off by 121% of their measured mean size, and 93% of the 1754 of a power of ten or more had the right sign. Within one oxidation state, the 2708 changes were off by 120% of their measured mean size, and 93% of the 1736 of a power of ten or more had the right sign. The check of ωB97M-V, whose marks were 2 powers of ten, 50% and 85%, was missed. For the 270 with a ligand that we class, like this one, as binding by one donor, the mean error was +6.9, with a standard deviation of 5.1. For the 23 with this ligand, the mean error was +3.0, with a standard deviation of 1.5. Too few have this case's charges or this ion to give an error for those.", "log₁₀ K of binding": {"ωB97M-V": 13.7, "PBE0-D3(BJ)": 15.1, "r²SCAN-D4": 14.4, "LC-ωPBE-D3(BJ)": 14.8, "CCSD(T)": 14.6}, "agreement": "The 5 methods agree in sign, and span 1.4, or 10% of ωB97M-V's value. They share the structures and the model of the water, whose errors aren't in that spread.", "in_another_continuum": {"ωB97M-V in C-PCM": 15.5}}], "free_energy's_parts_kJ_per_mol": {"ωB97M-V energy in a vacuum": -116.0, "ωB97M-V SMD solvation": 21.4, "B3LYP-D4 nuclear motion, with spin and symmetry": 16.4, "total with no outer waters": -78.1, "ωB97M-V change to the model with outer waters": 10.8, "total with 12 outer waters": -67.4}, "species": [{"species": "[Ir(NH₃)₂(H₂O)₄]³⁺", "spin": "singlet", "spins_tried": ["singlet"], "coordination_number": 6, "shape": "octahedral", "opposite_each_other": ["H₂O and H₂O", "H₂O and NH₃", "H₂O and NH₃"], "bonds_to_the_centre": [{"donor": "NH₃", "B3LYP-D4_lengths_Å": [2.055, 2.055], "ωB97M-V_bond_orders": [0.54, 0.54]}, {"donor": "H₂O", "B3LYP-D4_lengths_Å": [2.069, 2.07, 2.11, 2.111], "ωB97M-V_bond_orders": [0.38, 0.38, 0.31, 0.31]}], "ωB97M-V_charges_e": {"Ir": 1.3, "NH₃, on average": 0.37, "H₂O, on average": 0.24}, "most_positive_proton": {"on": "O", "ωB97M-V_charge_e": 0.457, "B3LYP-D4_bond_length_Å": 0.975}, "ωB97M-V_levels_eV": {"highest filled": -10.366, "lowest empty": 0.301}, "ωB97M-V_dipole_D": 3.75, "ωB97M-V_SMD_solvation_energy_kJ_per_mol": -1932.4, "CCSD_T1_diagnostic": 0.0137, "B3LYP-D4_zero_point_energy_kJ_per_mol": 483.7, "symmetry_number": 2, "searched": {"relaxations by the learned potential": 352, "constitutions ranked by DFT": 5, "forms that DFT began to relax": 7}, "its_clusters_with_outer_waters": [{"hydrogen_bonds_given_to_the_outer_waters": 10, "hydrogen_bonds_taken_from_them": 3, "ωB97M-V_charge_on_them_e": 0.7, "B3LYP-D4_bonds_to_the_centre_Å": {"NH₃": [2.061, 2.061], "H₂O": [2.064, 2.084, 2.108, 2.108]}, "ωB97M-V_chemical_potential_less_that_with_no_outer_waters_kJ_per_mol": -61.3}]}, {"species": "NH₃", "spin": "singlet", "most_positive_proton": {"on": "N", "ωB97M-V_charge_e": 0.304, "B3LYP-D4_bond_length_Å": 1.023}, "ωB97M-V_most_negative_donor's_charge_e": -0.91, "ωB97M-V_levels_eV": {"highest filled": -10.225, "lowest empty": 1.528}, "ωB97M-V_dipole_D": 2.06, "ωB97M-V_SMD_solvation_energy_kJ_per_mol": -13.8, "CCSD_T1_diagnostic": 0.0081, "B3LYP-D4_zero_point_energy_kJ_per_mol": 88.7, "symmetry_number": 3, "searched": {"relaxations by the learned potential": 88, "constitutions ranked by DFT": 1, "forms that DFT began to relax": 1}, "its_clusters_with_outer_waters": [{"hydrogen_bonds_given_to_the_outer_waters": 0, "hydrogen_bonds_taken_from_them": 1, "ωB97M-V_charge_on_them_e": -0.11, "ωB97M-V_chemical_potential_less_that_with_no_outer_waters_kJ_per_mol": 13.4}, {"hydrogen_bonds_given_to_the_outer_waters": 0, "hydrogen_bonds_taken_from_them": 1, "ωB97M-V_charge_on_them_e": -0.12, "ωB97M-V_chemical_potential_less_that_with_no_outer_waters_kJ_per_mol": 7.4}, {"hydrogen_bonds_given_to_the_outer_waters": 1, "hydrogen_bonds_taken_from_them": 1, "ωB97M-V_charge_on_them_e": -0.1, "ωB97M-V_chemical_potential_less_that_with_no_outer_waters_kJ_per_mol": 12.0}]}, {"species": "[Ir(NH₃)₃(H₂O)₃]³⁺", "spin": "singlet", "spins_tried": ["singlet"], "coordination_number": 6, "shape": "octahedral", "opposite_each_other": ["H₂O and NH₃", "H₂O and NH₃", "H₂O and NH₃"], "bonds_to_the_centre": [{"donor": "NH₃", "B3LYP-D4_lengths_Å": [2.058, 2.059, 2.059], "ωB97M-V_bond_orders": [0.54, 0.53, 0.53]}, {"donor": "H₂O", "B3LYP-D4_lengths_Å": [2.114, 2.115, 2.115], "ωB97M-V_bond_orders": [0.31, 0.3, 0.31]}], "ωB97M-V_charges_e": {"Ir": 1.24, "NH₃, on average": 0.37, "H₂O, on average": 0.22}, "most_positive_proton": {"on": "O", "ωB97M-V_charge_e": 0.45, "B3LYP-D4_bond_length_Å": 0.974}, "ωB97M-V_levels_eV": {"highest filled": -10.337, "lowest empty": 0.386}, "ωB97M-V_dipole_D": 3.28, "ωB97M-V_SMD_solvation_energy_kJ_per_mol": -1894.0, "CCSD_T1_diagnostic": 0.0137, "B3LYP-D4_zero_point_energy_kJ_per_mol": 520.7, "symmetry_number": 3, "searched": {"relaxations by the learned potential": 352, "constitutions ranked by DFT": 6, "forms that DFT began to relax": 7}, "B3LYP-D4_harmonic_wavenumbers_cm⁻¹": "82 90 96 102 126 147 178 180 191 208 215 222 232 239 241 424 429 443 530 532 541 615 629 650 786 805 817 831 839 846 857 862 869 1346 1349 1360 1584 1584 1588 1590 1592 1595 1612 1616 1626 3416 3416 3418 3513 3513 3514 3515 3516 3518 3701 3702 3703 3771 3771 3771", "B3LYP-D4_atoms_Å": "Ir 0.000 0.000 0.000; N -1.845 0.612 0.678; H -2.125 0.092 1.519; H -2.583 0.457 -0.019; H -1.882 1.608 0.924; N 0.055 1.552 -1.352; H -0.308 2.435 -0.974; H -0.502 1.342 -2.189; H 1.010 1.742 -1.677; N 0.946 1.175 1.400; H 1.938 1.301 1.167; H 0.543 2.116 1.484; H 0.915 0.760 2.339; O 1.906 -0.631 -0.664; O 0.013 -1.635 1.340; O -0.935 -1.277 -1.402; H 1.952 -0.838 -1.615; H 2.216 -1.433 -0.205; H -0.288 -1.447 2.247; H -0.527 -2.385 1.031; H -0.311 -1.688 -2.027; H -1.633 -0.875 -1.950", "its_clusters_with_outer_waters": [{"hydrogen_bonds_given_to_the_outer_waters": 12, "hydrogen_bonds_taken_from_them": 1, "ωB97M-V_charge_on_them_e": 0.7, "B3LYP-D4_bonds_to_the_centre_Å": {"NH₃": [2.064, 2.064, 2.068], "H₂O": [2.098, 2.112, 2.121]}, "ωB97M-V_chemical_potential_less_that_with_no_outer_waters_kJ_per_mol": -48.6}], "the_first_cluster's_B3LYP-D4_atoms_Å": "Ir 0.000 0.000 0.000; N -1.965 0.498 0.386; H -2.231 0.262 1.351; H -2.596 -0.022 -0.232; H -2.158 1.500 0.240; N 0.153 1.557 -1.352; H -0.464 2.344 -1.100; H -0.113 1.264 -2.297; H 1.114 1.925 -1.421; N 0.698 1.198 1.528; H 1.685 1.461 1.375; H 0.175 2.072 1.678; H 0.672 0.695 2.421; O 2.000 -0.514 -0.366; O -0.104 -1.602 1.386; O -0.719 -1.266 -1.530; H 2.331 -0.523 -1.300; H 2.306 -1.327 0.112; H -0.799 -1.450 2.083; H -0.327 -2.448 0.903; H -0.608 -2.214 -1.260; H -0.260 -1.139 -2.412; O 3.039 2.354 -1.558; H 3.479 3.166 -1.851; H 3.331 2.202 -0.624; O 0.470 -0.712 -3.825; H 0.550 -1.430 -4.471; H 1.395 -0.471 -3.580; O 2.638 -2.510 1.296; H 1.772 -2.340 1.712; H 2.531 -3.365 0.817; O 2.093 -4.776 -0.200; H 2.188 -5.653 0.206; H 2.562 -4.838 -1.047; O 3.597 1.814 1.056; H 4.025 0.943 1.257; H 4.084 2.471 1.575; O -0.437 -3.622 -0.279; H 0.410 -4.121 -0.305; H -1.170 -4.285 -0.259; O -2.004 -0.887 3.128; H -2.687 -1.536 3.358; H -1.674 -0.557 3.980; O 4.712 -0.641 1.573; H 4.032 -1.349 1.552; H 5.129 -0.715 2.445; O -2.468 -5.453 -0.232; H -3.113 -5.323 -0.946; H -2.997 -5.425 0.581; O -0.644 3.830 2.228; H -1.236 3.847 2.997; H -0.068 4.603 2.339; O 2.913 -0.019 -2.826; H 3.084 0.903 -2.500; H 3.763 -0.368 -3.133; O -1.844 3.403 -0.200; H -2.429 4.116 -0.493; H -1.470 3.694 0.664"}], "run_times": ["a search by a learned potential (OrbMol-v2, with a cheap continuum), with single points by B3LYP-D4 in C-PCM water in PySCF, 4 runs (3 to 22 atoms): 18 to 183 s each on 8 vCPUs (AMD EPYC, Intel Xeon).", "relaxation of the likeliest forms by B3LYP-D4 in C-PCM water, in PySCF, 3 runs (21 to 22 atoms): 191 to 714 s each on 8 vCPUs (AMD EPYC).", "a search by a learned potential (OrbMol-v2, with a cheap continuum), with single points and forces by B3LYP-D4 in C-PCM water in PySCF, 2 runs (21 to 25 atoms): 216 to 319 s each on 8 vCPUs (AMD EPYC).", "relaxation of the likeliest forms by B3LYP-D4 in C-PCM water, in PySCF, 2 runs (3 to 4 atoms): 17 to 23 s each on 4 vCPUs (AMD EPYC).", "vibrations by B3LYP-D4 in C-PCM water, in PySCF, 2 runs (3 to 4 atoms): 5 to 7 s each on 4 vCPUs (AMD EPYC).", "def2-TZVPD single points in PySCF, in four functionals in SMD water, and in ωB97M-V also in C-PCM and a vacuum, 8 runs (3 to 22 atoms): 11 to 547 s each on 4 vCPUs (AMD EPYC, Intel Xeon).", "vibrations by B3LYP-D4 in C-PCM water, in PySCF, 3 runs (21 to 22 atoms): 328 to 582 s each on 16 vCPUs (AMD EPYC, Intel Xeon).", "a search of outer waters by a learned potential (OrbMol-v2, with a cheap continuum), 5 runs (40 to 58 atoms): 514 to 874 s each on 32 vCPUs (AMD EPYC).", "relaxation with outer waters by B3LYP-D4 in C-PCM water, in PySCF, 5 runs (40 to 58 atoms): 252 to 1,450 s each on 16 vCPUs (AMD EPYC, Intel Xeon).", "vibrations with outer waters by B3LYP-D4 in C-PCM water, in PySCF, 7 runs (40 to 58 atoms): 763 to 2,796 s each on 32 vCPUs (AMD EPYC).", "def2-TZVPD single points in PySCF, in three functionals in SMD water, 2 runs (57 to 58 atoms): 1,085 to 1,222 s each on 16 vCPUs (AMD EPYC).", "def2-TZVPD single points in PySCF, in three functionals in SMD water, 3 runs (40 atoms): 663 to 699 s each on 8 vCPUs (AMD EPYC)."]}